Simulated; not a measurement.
{"formula": "La2MoO6", "space_group": "I-42m", "property": "band gap under pressure", "method": {"name": "r²SCAN, from cells of slightly less and more volume with the shape and atoms relaxed, at 0 K", "program": "dft", "known_error": "In our tests of r²SCAN on nine mostly stiff crystals without moments, the gap's dE/d ln V was on average 1.0 eV from the measured one and its dE/dP 7 meV per GPa, though a soft crystal's error per GPa can be many times that."}, "notes": ["The remaining notes are on the crystal's structure and ground state.", "A real form can lie above another if it is made at high pressure or temperature. DFT can also misrank two forms, as r²SCAN puts rutile above anatase, and hcp Co above bcc.", "In a wide-gap oxide of Ti, V, Nb, Ta, Mo or W, the gap in r²SCAN is typically 0 to 15% below the measured edge of absorption, by our tests."], "caution": "Some of these results are doubtful; see the notes after them.", "values": {"gap_slope_with_pressure_meV_per_GPa": -10.8, "gap_slope_with_log_volume_eV": 1.15, "least_direct_gap_slope_with_log_volume_eV": 1.13, "hydrostatic_bulk_modulus_GPa": 107}, "structure": {"cell": {"a": 4.288, "c": 16.214}, "sites": [["La", "4e", 0, 0, 0.3202], ["Mo", "2a", 0, 0, 0], ["O", "4d", 0, 0.5, 0.25], ["O", "8i", 0.231, 0.231, 0.0662]], "relaxed_in": "r²SCAN", "starting_structure": "a calculated one from the Materials Project"}, "ground_state": {"method": "r²SCAN", "program": "dft", "energy_above_hull_meV_per_atom": 84, "band_gap_eV": 3.97, "magnetic_order": "none"}, "notes_on_the_results": {"notes": ["With 2% less and more volume (steps of 0.02 in ln V), and the shape and atoms relaxed, the pressure changes by +2.23 and −2.05 GPa, which is a bulk modulus of 107 GPa. Each 1% of volume changes a by 0.42% and c by 0.16%.", "The r²SCAN gap changes by −23 meV when squeezed and by +24 meV when stretched, so dE/d ln V is 1.15 eV and dE/dP is −10.8 meV per GPa.", "The least direct gap changes by −22 meV when squeezed and by +23 meV when stretched, so its dE/d ln V is 1.13 eV and its dE/dP is −10.5 meV per GPa.", "In this method a strain lowers the structure's energy, so it is mechanically unstable, and these results are for it with its symmetry kept.", "The remaining notes are on the crystal's structure and ground state.", "The crystal lies 84 meV per atom above another structure of this formula, one from the Materials Project in space group I4_1/acd."]}, "run_times": {"this_property": ["r²SCAN relaxation in a fixed cell, 5 runs (9 atoms, 243 k-points): from 22 s (1 step) to 84 s (4 steps) on 4 vCPUs, summing to 3.6 min.", "r²SCAN single point with band energies, 3 runs (9 atoms, 64 k-points, bands at 42 k-points): 12 to 21 s each on 4 vCPUs, summing to 47 s.", "Together these used 18 vCPU-minutes."]}}